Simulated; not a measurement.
{"formula": "LaCuNb2O7Br", "space_group": "P4/mmm", "property": "magnetic ground state among collinear orders", "method": {"name": "r²SCAN", "program": "dft", "known_error": "On insulators without a U in our tests, it told rightly whether a magnet has a net moment or is an antiferromagnet in 124 of 135, missed measured ordered moments by 0.4 μB on average, and gave an order to 9 of 22 that really have none. Its competing phases and elements may have used one too. Put on one zero, their energies agreed within 0.13 meV per atom in nine of ten, but about one magnetic run in fifty ended in another state."}, "notes": ["The moments are spins alone, and a site's is that within a sphere whose radius is about 0.4 of its atom's shortest bond.", "A label such as O2 counts that element's sites, in the structure's order.", "A real form can lie above another if it is made at high pressure or temperature. DFT can also misrank two forms, as r²SCAN puts rutile above anatase, and hcp Co above bcc."], "caution": "Some of these results are doubtful; see the notes after them.", "values": {"magnetic_order": "antiferromagnetic", "kind_of_order_is_decided_in_this_method": true, "net_moment_μB_per_formula_unit": 0.0, "site_moments_μB": {"Cu": [0.54, -0.54], "O2": [0.05, -0.05]}, "list_of_orders": [{"order": "the ground state's order (spins opposed in half of the Cu–Cu pairs at 3.89 Å, all at 5.50 Å and all at 11.73 Å)", "energy_meV_per_magnetic_atom": -16.0}, {"order": "spins opposed in half of the Cu–Cu pairs at 3.89 Å, all at 5.50 Å and none at 11.73 Å", "energy_meV_per_magnetic_atom": -14.9}, {"order": "spins opposed in none of the Cu–Cu pairs at 3.89 Å, none at 5.50 Å and all at 11.73 Å", "energy_meV_per_magnetic_atom": -1.0}, {"order": "parallel spins", "energy_meV_per_magnetic_atom": 0}]}, "structure": {"cell": {"a": 3.894, "c": 11.702}, "sites": [["La", "1a", 0, 0, 0], ["Cu", "1d", 0.5, 0.5, 0.5], ["Nb", "2h", 0.5, 0.5, 0.1917], ["O", "1c", 0.5, 0.5, 0], ["O", "2h", 0.5, 0.5, 0.3435], ["O", "4i", 0, 0.5, 0.1554], ["Br", "1b", 0, 0, 0.5]], "relaxed_in": "r²SCAN", "starting_structure": "a calculated one from the Materials Project"}, "ground_state": {"method": "r²SCAN", "program": "dft", "energy_above_hull_meV_per_atom": 37}, "notes_on_the_results": {"notes": ["By their coarse meshes of k-points, the list's energies can be several meV off.", "Another structure of this formula, one from the Materials Project in space group Pbam, lies 10 meV per atom below the crystal.", "Spins are opposed in half of the Cu–Cu pairs at 3.89 Å and in all at 5.51 Å. The spins form alternating (101) layers, 3.7 Å apart. The pairs that Br bridges at over 140° are Cu–Br–Cu at 5.51 Å (180°), all opposed.", "This is the lowest state found from 12 collinear starts. The list's distances and energies, per Cu, are from rougher runs with fewer k-points, on the structure relaxed from parallel spins. With the two compared states relaxed and with the full k-points, this state lies 13.3 meV per Cu below parallel spins. The list leaves out further states, from +8.2 up. In the list, the states at −1.0 and 0 are metals.", "Without a U, the gap in r²SCAN of a compound with moments on an open d shell can be several times too narrow."]}}